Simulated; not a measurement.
{"formula": "Tl2YP2S7", "space_group": "C2/c", "property": "electric field gradients and quadrupole couplings", "method": {"name": "r²SCAN+rVV10", "program": "dft", "known_error": "In our tests on 74 crystals, 83 quadrupole couplings of various elements lay typically 10% from the measured ones, and within 25% four times in five, though small ones can be far off."}, "notes": ["The gradients are for atoms at rest. Vzz is the tensor's principal value of largest size. A coupling is the size of eQVzz/h, for the isotope's tabulated quadrupole moment Q (Stone, IAEA, INDC(NDS)-0833, 2021). A site's number counts its element's sites in the structure's order.", "Spin–orbit coupling is left out, which can move the gradients at and beside Tl. In our tests it moved some heavy elements' by next to nothing, and Bi's in Bi₂Se₃ by over half.", "We haven't compared a gradient at Tl1 and Tl2 with measurement, so the known error doesn't cover it.", "The remaining notes are on the crystal's structure and ground state.", "The gap in r²SCAN+rVV10 is typically 20 to 30% too narrow, by our tests."], "caution": "Some of these results are doubtful; see the notes after them.", "structure": {"cell": {"a": 22.767, "b": 6.635, "c": 18.427, "beta": 121.26}, "sites": [["Tl", "8f", 0.0112, 0.0338, 0.3797], ["Tl", "8f", 0.1825, 0.4867, 0.5251], ["Y", "8f", 0.1589, 0.4503, 0.7389], ["P", "8f", 0.0502, 0.468, 0.8104], ["P", "8f", 0.1653, 0.0113, 0.1378], ["S", "8f", 0.026, 0.4716, 0.9002], ["S", "8f", 0.0994, 0.2153, 0.8077], ["S", "8f", 0.0997, 0.2273, 0.5868], ["S", "8f", 0.1023, 0.2879, 0.3067], ["S", "8f", 0.1066, 0.265, 0.1063], ["S", "8f", 0.2221, 0.042, 0.7667], ["S", "8f", 0.231, 0.0234, 0.0941]], "relaxed_in": "r²SCAN+rVV10", "starting_structure": "a calculated one from the Materials Project"}, "values": {"sites": {"Tl1": {"Vzz_1e21_V_per_m2": 8.24, "asymmetry": 0.94}, "Tl2": {"Vzz_1e21_V_per_m2": -8.93, "asymmetry": 0.19}, "Y": {"Vzz_1e21_V_per_m2": -5.15, "asymmetry": 0.21}, "P1": {"Vzz_1e21_V_per_m2": -1.12, "asymmetry": 0.93}, "P2": {"Vzz_1e21_V_per_m2": 1.24, "asymmetry": 0.15}, "S1": {"Vzz_1e21_V_per_m2": 16.2, "asymmetry": 0.25, "Vzz_axis": "towards a neighbouring P", "isotope": "33S", "quadrupole_coupling_size_MHz": 27.2, "highest_NQR_line_MHz": 13.7}, "S2": {"Vzz_1e21_V_per_m2": 16.7, "asymmetry": 0.07, "Vzz_axis": "towards a neighbouring P", "isotope": "33S", "quadrupole_coupling_size_MHz": 28.0, "highest_NQR_line_MHz": 14.0}, "S3": {"Vzz_1e21_V_per_m2": 16.7, "asymmetry": 0.04, "Vzz_axis": "towards a neighbouring P", "isotope": "33S", "quadrupole_coupling_size_MHz": 28.0, "highest_NQR_line_MHz": 14.0}, "S4": {"Vzz_1e21_V_per_m2": 16.7, "asymmetry": 0.09, "Vzz_axis": "towards a neighbouring P", "isotope": "33S", "quadrupole_coupling_size_MHz": 27.9, "highest_NQR_line_MHz": 14.0}, "S5": {"Vzz_1e21_V_per_m2": 17.6, "asymmetry": 0.05, "Vzz_axis": "towards a neighbouring P", "isotope": "33S", "quadrupole_coupling_size_MHz": 29.6, "highest_NQR_line_MHz": 14.8}, "S6": {"Vzz_1e21_V_per_m2": 17.0, "asymmetry": 0.23, "Vzz_axis": "towards a neighbouring P", "isotope": "33S", "quadrupole_coupling_size_MHz": 28.5, "highest_NQR_line_MHz": 14.4}, "S7": {"Vzz_1e21_V_per_m2": 17.4, "asymmetry": 0.17, "Vzz_axis": "towards a neighbouring P", "isotope": "33S", "quadrupole_coupling_size_MHz": 29.2, "highest_NQR_line_MHz": 14.7}}}, "ground_state": {"method": "r²SCAN+rVV10", "program": "dft", "energy_above_hull_meV_per_atom": 0, "magnetic_order": "none"}, "notes_on_the_results": {"notes": ["By Löwdin's projections, S5's p orbital along the axis of Vzz holds 1.19 electrons, and the two across it 1.69 each on average; S6's p orbital along the axis of Vzz holds 1.21 electrons, and the two across it 1.71 each on average; S7's p orbital along the axis of Vzz holds 1.19 electrons, and the two across it 1.70 each on average. These counts move charge from anions to cations, so they compare only between sites with like neighbours, and to about 0.03 electron. In our tests such counts followed large changes of a gradient, but not always those of about 10%.", "Where the asymmetry is near 1, Vzz's sign and axis say little.", "The remaining notes are on the crystal's structure and ground state.", "Learned potentials relaxed some other structures of this formula and put them higher, and DFT didn't calculate them, so one may still be lower."]}, "run_times": {"this_property": ["r²SCAN+rVV10 single point with electric field gradients (48 atoms, 36 k-points): 45 s on 16 vCPUs (AMD EPYC).", "r²SCAN+rVV10 single point (48 atoms, 36 k-points): 69 s on 16 vCPUs (AMD EPYC).", "Together these used 30 vCPU-minutes."]}}